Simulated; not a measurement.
{"formula": "K2MgPuCl6", "space_group": "P2_1/c", "property": "magnetic ground state among collinear orders", "method": {"name": "r²SCAN+U (U = 1 eV on Pu)", "program": "dft", "known_error": "Our tests don't give its error for the magnetic order of a compound of Np or Pu, and it can choose the wrong order, or give one to a crystal that really has none."}, "notes": ["The moments are spins alone, and a site's is that within a sphere whose radius is about 0.4 of its atom's shortest bond.", "The values with spin–orbit coupling rest on a further run, with no atom moved and the spins started along c. All the others leave it out. A small change in an actinide's spin doesn't show that the coupling matters little.", "In our tests, r²SCAN+U put plutonium's dihalides, Pu₂Cl₅ and Pu₂Br₅ 40 to 110 meV per atom below mixtures of the metal and the trihalide. That is doubtful, since a study of the phase diagram of Pu and PuCl₃ found no lower chloride (Los Alamos report LADC-5728).", "The moments on plutonium are the spins alone, without the orbital moment, which opposes the spin and is usually as large or larger. The real moments on plutonium, and their order, may be quite different, or they may vanish. With five 5f electrons plutonium's real moment is about 1 μB at most, and with six it is zero, so a larger spin here doesn't mean a larger real moment.", "With spin–orbit coupling a gap in r²SCAN+U is usually too narrow, so it needn't be nearer the real one than the gap without."], "caution": "Some of these results are doubtful; see the notes after them.", "structure": {"cell": {"a": 7.185, "b": 7.497, "c": 12.511, "beta": 124.41}, "sites": [["K", "4e", 0.225, 0.0689, 0.7476], ["Mg", "2a", 0, 0, 0], ["Pu", "2d", 0.5, 0, 0.5], ["Cl", "4e", 0.1265, 0.217, 0.4463], ["Cl", "4e", 0.2355, 0.6857, 0.4514], ["Cl", "4e", 0.3308, 0.0275, 0.2318]], "relaxed_in": "r²SCAN+U (U = 1 eV on Pu)", "starting_structure": "a calculated one from the Alexandria database"}, "values": {"magnetic_order": "ferromagnetic", "kind_of_order_is_decided_in_this_method": false, "net_moment_μB_per_formula_unit": 6.0, "magnetisation_T": 0.25, "site_moments_μB": {"Pu": 5.5}, "with_spin_orbit": {"sizes_of_spin_moments_μB": {"Pu": 5.34}, "net_spin_moment_μB_per_formula_unit": 5.87}, "without_it_on_the_same_k_points": {"sizes_of_spin_moments_μB": {"Pu": 5.5}, "net_spin_moment_μB_per_formula_unit": 6.0}, "list_of_orders": [{"order": "parallel spins", "energy_meV_per_magnetic_atom": 0}, {"order": "spins opposed in none of the Pu–Pu pairs at 7.19 Å, half at 7.29 Å and none at 7.50 Å", "energy_meV_per_magnetic_atom": 0.4}, {"order": "spins opposed in all of the Pu–Pu pairs at 7.19 Å, none at 7.29 Å and none at 7.50 Å", "energy_meV_per_magnetic_atom": 0.5}, {"order": "spins opposed in all of the Pu–Pu pairs at 7.19 Å, half at 7.29 Å and none at 7.50 Å", "energy_meV_per_magnetic_atom": 0.6}]}, "ground_state": {"method": "r²SCAN+U", "program": "dft", "energy_above_hull_meV_per_atom": 29}, "notes_on_the_results": {"notes": ["By their coarse meshes of k-points, the list's energies can be several meV off.", "The magnetic order is undecided, since the lowest states are too close to rank with confidence. One of them has opposed spins and no net moment, and the values are for another. The spins lie 7.2 Å or more apart and hardly couple, so they would be paramagnetic at all but the lowest temperatures.", "This is the lowest state found from eight collinear starts. The list's distances and energies, per Pu, are from rougher runs with fewer k-points, on the structure relaxed from parallel spins. With the full k-points, and relaxed only where that promised a gain, the best other state of short period (spins opposed in all of the pairs at 7.19 Å, none at 7.29 Å and none at 7.50 Å) lies 0.5 meV per Pu higher. An order that turns over less often, as with two layers up and two down, or unevenly, as with one spin in four, lies closer to parallel spins, at +0.4 meV per Pu with the full k-points, but isn't counted as the best other state. The gap depends on the order: in r²SCAN+U and on the same k-points, another state, with opposed spins and no net moment, has a gap that is 0.12 eV wider. The list leaves out further states, from +0.6 up.", "The electrons with a U may settle in several states, and this is the lowest that a search found in this cell."]}}